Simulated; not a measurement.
{"formula": "Hf2GeC", "space_group": "P6_3/mmc", "property": "plasma frequency and Fermi velocity", "method": {"name": "r²SCAN", "program": "The DFT code and BoltzTraP2 26.3.1", "known_error": "In our tests on 28 metals, its plasma frequencies missed the measured ones by 13% in the median and were mostly too high, most of all in the magnets Fe and FeSn, at 1.7 and 2.6 times the measured."}, "notes": ["BoltzTraP2 interpolated the bands from 2240 irreducible k-points. The sums over the Fermi surface are at 300 K, without spin–orbit coupling. The plasma frequency is Drude's, unscreened. All electrons are taken to have one mean free path λ, which isn't calculated. Correlations that make electrons heavier are left out."], "values": {"plasma_frequency_eV": 5.09, "rms_fermi_velocity_1e5_m_per_s": 6.47, "resistivity_times_mean_free_path_1e-16_ohm_m2": 13.3, "lowest_plasma_frequency_eV": 4.56, "highest_plasma_frequency_eV": 5.33, "resistivity_times_mean_free_path_along_best_axis_1e-16_ohm_m2": 12.8, "resistivity_times_mean_free_path_along_worst_axis_1e-16_ohm_m2": 14.5}, "structure": {"cell": {"a": 3.294, "c": 13.472}, "sites": [["Hf", "4f", "1/3", "2/3", 0.5928], ["Ge", "2c", "1/3", "2/3", 0.25], ["C", "2a", 0, 0, 0]], "relaxed_in": "r²SCAN", "starting_structure": "a calculated one, made by putting other elements into a structure from the Materials Project or the Crystallography Open Database and relaxing it with the learned potential PET-OMat"}, "ground_state": {"method": "r²SCAN", "program": "dft", "energy_above_hull_meV_per_atom": 24, "magnetic_order": "none"}, "notes_on_the_results": {"notes": ["The plasma frequency is 5.33 eV in the ab plane and 4.56 along c, with a root mean square of 5.09. On their own k-mesh, these sums have 0.38 states per eV and atom at the Fermi level.", "The resistivity times λ is 12.8 × 10⁻¹⁶ Ω m² in the ab plane and 14.5 along c, with a harmonic mean of 13.3."]}, "run_times": {"this_property": ["r²SCAN single point with band energies, 2 runs (8 atoms, 432 k-points): 16 s (bands at 72 k-points) and 20 s (bands at 132 k-points) on 4 vCPUs (AMD EPYC).", "r²SCAN single point with band energies, 7 runs (8 atoms, 432 k-points): from 12 s (bands at 320 k-points) to 31 s (bands at 2,240 k-points) on 16 vCPUs (AMD EPYC), summing to 1.9 min.", "BoltzTraP2, band interpolation and Boltzmann transport, 5 runs (8 atoms, 7 bands): from 10 s (132 irreducible k-points) to 64 s (2,240 irreducible k-points) on 4 vCPUs (AMD EPYC), summing to 2.0 min.", "Together these used 40 vCPU-minutes."]}}